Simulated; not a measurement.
{"reaction": "[Zr(SMe)4]2 → 2 Zr(SMe)4", "what": "Splitting the dimer of tetrakis(methanethiolato)zirconium, in the gas", "ligands": {"SMe": "methanethiolato"}, "about": "Each species is calculated as one uncharged molecule in vacuum, in its lowest form found, whatever its form in a real solid, liquid or vapour. Molecules are chosen to fill series, and some have never been made.", "series": ["Splitting the dimer of M(SMe)4, in the gas", "Splitting the dimer of ZrZ4, in the gas"], "method": {"program": "The DFT code, in Gaussian basis sets, with all electrons and scalar relativity (X2C).", "structures": "Shapes, conformers and spins were searched with the learned potential OrbMol-v2. The lowest few of each spin were then relaxed in PBE0-D3(BJ), which also gave the harmonic vibrations. That used x2c-TZVPPall on C and H, and the energies' basis on other atoms.", "energies": "Single points on those structures, each with a search for lower electronic states, in x2c-TZVPPall (quadruple zeta from K on) with added diffuse functions, and with no counterpoise correction. Open shells are unrestricted, and so is a singlet where that lowers it. Each species has the spin that is lowest in ωB97M-V, which is the main method. ωB97M(2) is a double hybrid.", "thermal_terms": "An ideal gas at 1 bar, of rigid rotors with PBE0-D3(BJ)'s unscaled harmonic vibrations. The entropy of modes under about 100 cm⁻¹ is damped by Grimme's formula. Only one conformer counts, so entropies and free energies of floppy molecules are rough. All the methods share these terms, and the spin–orbit shift.", "charges_and_bond_orders": "Intrinsic charges and spin populations come from the DFT code's own form of intrinsic atomic orbitals, and bond orders are Wiberg–Mayer indices in similar orbitals.", "spin_orbit_coupling": "Its shift is that of self-consistent two-component PBE0, in a triple-zeta basis with spin–orbit core potentials on heavy atoms. A light degenerate radical has its first-order lowering instead, and a free F, Cl or Br atom has its hydride's shift plus that lowering (an atom's from the DFT code's built-in PBE atom)."}, "check_against_measurements": "This reaction counts as unchecked, as the check had too few cases like it. On 20 measured enthalpies of splitting dimers (halides of Li, Na, K, Al, Ga, In, Sn and Fe, and Al2Me6), ωB97M-V is off by a mean of 5 kJ/mol (3.1%), and passes the marks that were set beforehand.", "check_of_the_search": "Of 139 random reactions that were searched again, with 2.5 times the effort and other random starts, 0 of 263 species and 2 of 32 saddles came out over 4 kJ/mol lower. The largest fall in a barrier was 41 kJ/mol (13%). The reaction enthalpies moved by a mean of 0.1 kJ/mol (0.04%). That leaves out 1 whose repeat hadn't ended.", "products_less_reactants": {"enthalpy_at_298_K_kJ_per_mol": {"ωB97M-V": 197.1, "PBE0-D3(BJ)": 200.2, "r²SCAN-D4": 168.2, "ωB97M(2)": 207.8}, "agreement": "The 4 values agree on its sign. They span 40 kJ/mol, or 20% of ωB97M-V's.", "its_parts_kJ_per_mol": {"ωB97M-V electronic energy": 203.9, "spin–orbit shift": -0.1, "PBE0-D3(BJ) zero-point energy": -11.7, "heating to 298 K": 5.1}, "PBE0-D3(BJ)_entropy_at_298_K_J_per_mol_K": 276, "ωB97M-V_Gibbs_energy_at_1_bar_kJ_per_mol": {"298 K": 115, "500 K": 66, "700 K": 20}, "D3(BJ)_dispersion's_part_of_PBE0's_value_kJ_per_mol": 65.6}, "ceilings_on_the_rate": {"method": "A rough ceiling, as no path was searched: the equilibrium constant, times the rate at which the two products would rejoin if every collision of hard spheres 5 Å across did so, and at most kT/h. A barrier to rejoining, a change of spin or the need to line up makes the real rate lower, perhaps by powers of ten. It's the forward rate alone, in the high-pressure limit, so a small molecule at a reactor's pressure can be far slower, and a surface far faster. The rates aren't checked against measurements, and an error of 10 kJ/mol changes one 8-fold at 300 °C. The methods share their entropies, whose error can be tenfold too, and isn't in the spread.", "200 °C": {"log10_of_the_rate_per_s": {"ωB97M-V": 1.2, "PBE0-D3(BJ)": 0.9, "r²SCAN-D4": 4.4, "ωB97M(2)": 0.1}, "spread_across_methods_in_powers_of_ten": 4.4, "in_ωB97M-V": {"set_by": "the products' parting", "ΔH_kJ_per_mol": 195, "log10_of_the_prefactor_of_exp(−ΔH/RT)_per_s": 22.8}}, "300 °C": {"log10_of_the_rate_per_s": {"ωB97M-V": 4.7, "PBE0-D3(BJ)": 4.4, "r²SCAN-D4": 7.4, "ωB97M(2)": 3.7}, "spread_across_methods_in_powers_of_ten": 3.6, "in_ωB97M-V": {"set_by": "the products' parting", "ΔH_kJ_per_mol": 193, "log10_of_the_prefactor_of_exp(−ΔH/RT)_per_s": 22.3}}, "400 °C": {"log10_of_the_rate_per_s": {"ωB97M-V": 7.1, "PBE0-D3(BJ)": 6.9, "r²SCAN-D4": 9.3, "ωB97M(2)": 6.3}, "spread_across_methods_in_powers_of_ten": 3.1, "in_ωB97M-V": {"set_by": "the products' parting", "ΔH_kJ_per_mol": 192, "log10_of_the_prefactor_of_exp(−ΔH/RT)_per_s": 22.0}}}, "species": [{"species": "[Zr(SMe)4]2", "name": "tetrakis(methanethiolato)zirconium dimer", "formula": "C8H24S8Zr2", "spin": "singlet", "starts_relaxed": {"by the learned potential": 124, "by DFT, until clearly higher": 4}, "in_PBE0-D3(BJ)": {"bonds_to_the_centre": [{"ligand": "SMe", "count": 2, "distances_Å": {"Zr–S": 2.424}, "bond_order": 0.98, "relaxed_force_constant_N_per_m": 187, "ligand's_intrinsic_charge_e": -0.23}, {"ligand": "SMe", "count": 1, "distances_Å": {"Zr–S": 2.471}, "bond_order": 0.97, "relaxed_force_constant_N_per_m": 157, "ligand's_intrinsic_charge_e": -0.31}, {"ligand": "SMe", "count": 1, "binds": "bridging", "distances_Å": {"Zr–S": [2.589, 2.706]}, "sum_of_those_bonds'_orders": 1.1, "ligand's_intrinsic_charge_e": -0.18}, {"ligand": "SMe", "count": 1, "distances_Å": {"Zr–S": 2.438}, "bond_order": 0.94, "relaxed_force_constant_N_per_m": 189, "ligand's_intrinsic_charge_e": -0.27}, {"ligand": "SMe", "count": 1, "distances_Å": {"Zr–S": 2.455}, "bond_order": 0.98, "relaxed_force_constant_N_per_m": 171, "ligand's_intrinsic_charge_e": -0.31}, {"ligand": "SMe", "count": 1, "binds": "bridging", "distances_Å": {"Zr–S": [2.476, 2.832]}, "sum_of_those_bonds'_orders": 1.24, "ligand's_intrinsic_charge_e": -0.15}, {"ligand": "SMe", "count": 1, "binds": "bridging", "distances_Å": {"Zr–S": [2.579, 2.66]}, "sum_of_those_bonds'_orders": 1.19, "ligand's_intrinsic_charge_e": -0.16}], "angles_degrees": {"S–Zr–S": [65, 71, 74, 81, 88, 89, 94, 100, 106, 109, 125, 143, 144, 160]}, "distance_between_the_centres_Å": 3.544, "bond_order_between_the_centres": 0.05, "centre's_charge_e": {"intrinsic": 0.93, "Bader": 2.13}, "dipole_moment_D": 2.82, "highest_filled_level_eV": -6.2, "orbital_gap_eV": 3.97, "zero_point_energy_kJ_per_mol": 826.3, "entropy_at_298_K_J_per_mol_K": 868, "strongest_harmonic_infrared_bands_[cm⁻¹,km/mol]": [[343, 71], [361, 83], [371, 104], [386, 160], [1459, 67]], "atoms_Å": "Zr 0.000 0.000 0.000; C 0.478 -3.151 -4.771; S -0.223 -1.480 -4.718; H -0.325 -3.880 -4.686; H 1.163 -3.381 -3.924; H 1.060 -3.308 -5.676; C -3.450 -0.272 0.855; S -2.137 -1.239 0.059; H -3.678 0.618 0.270; H -4.336 -0.902 0.909; H -3.158 0.026 1.860; C 3.646 -1.173 -0.174; S 2.521 -0.002 -0.984; H 4.436 -1.427 -0.879; H 4.060 -0.680 0.703; H 3.112 -2.068 0.136; C 0.405 2.780 0.563; S -1.232 1.996 0.622; H 0.649 3.189 1.542; H 1.225 2.083 0.315; H 0.417 3.555 -0.201; Zr 1.451 -1.258 -2.978; C 3.532 0.029 -4.412; S 3.608 -1.742 -4.007; H 3.656 0.158 -5.485; H 2.567 0.510 -4.158; H 4.295 0.576 -3.863; C -0.141 -0.510 3.278; S 1.231 -0.423 2.081; H -0.681 0.437 3.304; H -0.830 -1.311 3.015; H 0.287 -0.710 4.259; C -0.794 -3.643 -1.573; S 0.570 -2.561 -1.066; H -1.461 -3.126 -2.257; H -0.370 -4.530 -2.039; H -1.343 -3.922 -0.677; C -1.450 1.073 -3.112; S 0.241 0.961 -2.468; H -1.409 1.268 -4.182; H -1.997 0.156 -2.913; H -1.925 1.906 -2.595"}}, {"species": "Zr(SMe)4", "name": "tetrakis(methanethiolato)zirconium", "formula": "C4H12S4Zr", "spin": "singlet", "starts_relaxed": {"by the learned potential": 32, "by DFT, until clearly higher": 3}, "in_PBE0-D3(BJ)": {"bonds_to_the_centre": [{"ligand": "SMe", "count": 3, "distances_Å": {"Zr–S": 2.416}, "bond_order": 1.02, "relaxed_force_constant_N_per_m": 193, "ligand's_intrinsic_charge_e": -0.25}, {"ligand": "SMe", "count": 1, "distances_Å": {"Zr–S": 2.428}, "bond_order": 1.07, "relaxed_force_constant_N_per_m": 188, "ligand's_intrinsic_charge_e": -0.26}], "angles_degrees": {"S–Zr–S": [107, 109, 112]}, "centre's_charge_e": {"intrinsic": 0.99, "Bader": 2.1}, "dipole_moment_D": 1.06, "highest_filled_level_eV": -6.85, "orbital_gap_eV": 4.92, "zero_point_energy_kJ_per_mol": 407.3, "entropy_at_298_K_J_per_mol_K": 572, "strongest_harmonic_infrared_bands_[cm⁻¹,km/mol]": [[390, 94], [400, 169], [2946, 18], [3064, 18], [3112, 37]], "atoms_Å": "Zr 0.000 0.000 0.000; C -0.538 2.541 1.294; S 1.100 1.741 1.263; H -0.498 3.480 0.747; H -1.340 1.936 0.837; H -0.835 2.711 2.327; C -0.083 -1.644 2.623; S -1.442 -1.259 1.464; H -0.077 -2.719 2.795; H 0.901 -1.361 2.238; H -0.248 -1.115 3.559; C 2.356 -0.189 -1.868; S 1.654 -1.539 -0.855; H 2.313 -0.474 -2.918; H 3.387 -0.019 -1.568; H 1.818 0.762 -1.759; C -1.439 -0.420 -2.990; S -1.405 0.920 -1.753; H -0.845 -1.279 -2.680; H -2.472 -0.732 -3.126; H -1.049 -0.035 -3.931"}}], "notes_on_the_results": {"remarks": ["The dimer is bridged by 3 SMe."]}, "run_times": ["search over shapes, conformers and spins, with the learned potential OrbMol-v2, 2 runs (21 to 42 atoms): 132 to 2,859 s each on 4 vCPUs (AMD EPYC).", "PBE0-D3(BJ) relaxations and vibrations, in the DFT code (42 atoms): 1,268 s on 32 vCPUs (AMD EPYC).", "single points in four functionals, with PBE0's charges and bond orders, in the DFT code (42 atoms): 382 s on 32 vCPUs (Intel Xeon).", "PBE0-D3(BJ) relaxations and vibrations, in the DFT code (21 atoms): 713 s on 8 vCPUs (AMD EPYC).", "single points in four functionals, with PBE0's charges and bond orders, in the DFT code (21 atoms): 237 s on 8 vCPUs (AMD EPYC).", "PBE0 single points without and with spin–orbit coupling, in the DFT code (42 atoms): 75 s on 16 vCPUs (AMD EPYC).", "PBE0 single points without and with spin–orbit coupling, in the DFT code (21 atoms): 34 s on 8 vCPUs (AMD EPYC)."]}